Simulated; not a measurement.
{"formula": "Fe11Si5", "space_group": "Pm-3m", "property": "magnetic moments under pressure", "method": {"name": "r²SCAN, from cells of slightly less and more volume with the shape and atoms relaxed, at 0 K", "program": "dft", "known_error": "In our tests of r²SCAN on three strongly magnetic metals, the net moment's fall with pressure was within 12% of the measured one in two of them, but three times too small in YFe₂, and in 29 crystals whose d ln m/d ln V was 1 or more, another meta-GGA found no magnetic order in half, and typically differed by a factor of two in the rest."}, "notes": ["The remaining notes are on the crystal's structure and ground state.", "r²SCAN puts the magnetic metals Cr, Fe and Co too low in energy beside many of their compounds, so one that has been made can seem unstable, most of all where that element is among its competing phases.", "r²SCAN can give a metal moments that are too large, or that the real one lacks, and can choose the wrong order."], "caution": "Some of these results are doubtful; see the notes after them.", "values": {"log_moment_slope_with_log_volume": 1.61, "hydrostatic_bulk_modulus_GPa": 234}, "structure": {"cell": {"a": 5.536}, "sites": [["Fe", "3c", 0, 0.5, 0.5], ["Fe", "8g", 0.2471, 0.2471, 0.2471], ["Si", "1a", 0, 0, 0], ["Si", "1b", 0.5, 0.5, 0.5], ["Si", "3d", 0.5, 0, 0]], "relaxed_in": "r²SCAN", "starting_structure": "a calculated one from the Materials Project"}, "ground_state": {"method": "r²SCAN", "program": "dft", "energy_above_hull_meV_per_atom": 64, "magnetic_order": "ferromagnetic", "kind_of_order_is_decided_in_this_method": false}, "notes_on_the_results": {"notes": ["With 2% less and more volume (steps of 0.02 in ln V), and the shape and atoms relaxed, in the same magnetic order, the pressure changes by +5.04 and −4.32 GPa, which is a bulk modulus of 234 GPa.", "The integral of the spin density's size, which is 1.19 μB per atom, changes by −2.52% when squeezed and by +3.93% when stretched, so d ln m/d ln V is 1.61. The net moment changes by −0.329 and +0.563 μB per formula unit.", "Its elastic constants didn't settle whether the structure is mechanically stable, and these results are for it with its symmetry kept.", "The remaining notes are on the crystal's structure and ground state.", "The magnetic order is undecided, since the lowest states are too close to rank with confidence."]}, "run_times": {"this_property": ["r²SCAN relaxation in a fixed cell, 3 runs (16 atoms, 9×9×9 k-mesh, spin-polarised): from 39 s (1 step) to 1.7 min (3 steps) on 16 vCPUs, summing to 3.8 min."]}}